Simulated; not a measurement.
{"formula": "Sr2AuN", "space_group": "R-3m", "property": "relaxed structure and formation energy", "method": {"name": "r²SCAN", "program": "our DFT code", "known_error": "On compounds other than oxides and halides in our tests, it missed measured formation enthalpies by 0.06 eV per atom and volumes by 1.6% on average. Its competing phases and elements may have used any of our builds. Put on one zero, their energies agreed within 0.13 meV per atom in nine of ten, but about one magnetic run in fifty ended in another state."}, "notes": ["A learned potential took the relaxation's first steps, and DFT finished it. No distortion of lower symmetry was looked for, except any that an order of spins or orbitals brings, so the crystal may be unstable against one.", "The values with spin–orbit coupling rest on a further run, with no atom moved. All the others leave it out. In our tests on six compounds, our DFT code and VASP differed by 0.01 eV per atom on average in the coupling's effect on the formation energy.", "The hull is built from a list of measured and predicted phases of these elements, in the same method. Most of those were relaxed by a learned potential and then loosely by DFT, which in a few left the potential's cell as it was.", "In our tests the cohesive energies of 22 transition metals missed by 0.4 eV per atom on average, and a compound carries its elements' errors in proportion.", "The formation energy is relative to fcc Sr (ferromagnetic in r²SCAN, unlike the real metal; the moments lower that metal by about 8 meV per Sr atom), fcc Au and N₂ molecules.", "With spin–orbit coupling a gap in r²SCAN is usually too narrow, so it needn't be nearer the real one than the gap without."], "values": {"formation_energy_eV_per_atom": -0.743, "energy_above_hull_meV_per_atom": 8, "cohesive_energy_eV_per_atom": 3.69, "band_gap_eV": 0.77, "gap_is_direct": true, "least_direct_gap_eV": 0.77, "density_g_per_cm3": 6.62, "volume_Å3_per_atom": 24.21, "magnetic_order": "none", "formation_energy_with_spin_orbit_eV_per_atom": -0.715, "band_gap_with_spin_orbit_eV": 0.66, "least_direct_gap_with_spin_orbit_eV": 0.66, "dimensions_of_bonding": 3, "is_polar": false, "nearest_neighbours_Å": {"Sr–N": 2.62, "Sr–Au": 3.26}, "neighbours": {"Sr": "3 N at 2.62 Å and 3 Au at 3.26 Å", "Au": "6 Sr at 3.26 Å", "N": "6 Sr at 2.62 Å [NSr₆ octahedron, angles 84 to 96°]"}, "shortest_distances_of_other_pairs_Å": {"Sr–Sr": 3.51, "Au–Au": 3.88}, "lowest_mixture_of_other_formulas": [{"formula": "SrAu", "space_group": "P2_1/m", "share_of_atoms": 0.5, "formation_energy_eV_per_atom": -0.822, "structure_is_from": "the Materials Project"}, {"formula": "SrN", "space_group": "C2/m", "share_of_atoms": 0.5, "formation_energy_eV_per_atom": -0.679, "structure_is_from": "the Materials Project"}], "energy_above_that_mixture_meV_per_atom": 8}, "measured": ["Measured on Sr2AuN (Cmcm): volume 23.61 Å³/atom (diffraction)."], "structure": {"cell": {"a": 3.877, "c": 22.318}, "sites": [["Sr", "6c", 0, 0, 0.2273], ["Au", "3a", 0, 0, 0], ["N", "3b", 0, 0, 0.5]], "relaxed_in": "r²SCAN", "before_relaxation": {"source": "a calculated one from the Alexandria database", "space_group": "R-3m", "cell": {"a": 3.907, "c": 22.622}, "sites": [["Sr", "6c", 0, 0, 0.2269], ["Au", "3a", 0, 0, 0], ["N", "3b", 0, 0, 0.5]]}}, "notes_on_the_results": {"notes": ["Through its 3 N, Sr shares edges with 3 Sr, and corners with 9 Sr (Sr–N–Sr 96 to 180°). That count leaves out Au.", "Another structure of this formula, a measured one (COD 1510242) in space group Cmcm, lies 5 meV per atom below the crystal. That structure has a formation energy of −0.748 eV per atom and 23.5 Å³ per atom, and is listed with 8 atoms in its primitive cell. On its own mesh of k-points, that structure's gap is 0.1 eV in r²SCAN (a full calculation, which looks between those k-points, may find it up to 1 eV narrower, or closed).", "No moments survive from a start with parallel spins.", "The band gap is direct, at the zone-boundary point k = (0.5, 0, 0.5). Here k is in the reciprocal axes of the conventional cell.", "At its size, the gap in r²SCAN is typically 20 to 40% too narrow, by our tests, and can be under half the real one."]}, "run_times": {"relaxation_and_ground_state": ["The learned potential PET-MAD, first guess at the structure, which DFT may not use (4 atoms): 12 s on 4 vCPUs (AMD EPYC).", "Our DFT code, r²SCAN single point, 3 runs (4 atoms): from 6 s (196 k-points) to 7 s (400 k-points) on 4 vCPUs (AMD EPYC), summing to 20 s.", "Our DFT code, r²SCAN relaxation (4 atoms, 100 k-points, 5 steps): 7 s on 4 vCPUs (AMD EPYC).", "Our DFT code, r²SCAN single point with band energies, 2 runs (4 atoms, 256 k-points): 7 s (bands at 150 k-points) and 7 s (bands at 50 k-points) on 4 vCPUs (AMD EPYC).", "Our DFT code, r²SCAN+SOC single point with band energies (4 atoms, 196 k-points, bands at 9 k-points): 11 s on 4 vCPUs (AMD EPYC).", "Our DFT code, r²SCAN+SOC single point with band energies (4 atoms, 196 k-points, with a search for the band edges over many further k-points): 7 s on 16 vCPUs (AMD EPYC).", "Together these used 6.1 vCPU-minutes."]}}